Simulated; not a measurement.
{"formula": "Ta5Rh4Pd", "space_group": "P4/mmm", "property": "plasma frequency and Fermi velocity", "method": {"name": "r²SCAN", "program": "The DFT code and BoltzTraP2 26.3.1", "known_error": "In our tests on 28 metals, its plasma frequencies missed the measured ones by 13% in the median and were mostly too high, most of all in the magnets Fe and FeSn, at 1.7 and 2.6 times the measured."}, "notes": ["BoltzTraP2 interpolated the bands from 867 irreducible k-points. The sums over the Fermi surface are at 300 K, without spin–orbit coupling. The plasma frequency is Drude's, unscreened. All electrons are taken to have one mean free path λ, which isn't calculated. Correlations that make electrons heavier are left out."], "values": {"plasma_frequency_eV": 6.2, "rms_fermi_velocity_1e5_m_per_s": 5.68, "resistivity_times_mean_free_path_1e-16_ohm_m2": 7.62, "lowest_plasma_frequency_eV": 5.21, "highest_plasma_frequency_eV": 6.64, "resistivity_times_mean_free_path_along_best_axis_1e-16_ohm_m2": 6.68, "resistivity_times_mean_free_path_along_worst_axis_1e-16_ohm_m2": 10.6}, "structure": {"cell": {"a": 2.844, "c": 19.42}, "sites": [["Ta", "1a", 0, 0, 0], ["Ta", "2g", 0, 0, 0.1977], ["Ta", "2g", 0, 0, 0.3949], ["Rh", "2h", 0.5, 0.5, 0.0984], ["Rh", "2h", 0.5, 0.5, 0.297], ["Pd", "1d", 0.5, 0.5, 0.5]], "relaxed_in": "r²SCAN", "starting_structure": "a calculated one from the Alexandria database"}, "ground_state": {"method": "r²SCAN", "program": "dft", "energy_above_hull_meV_per_atom": 42, "magnetic_order": "none"}, "notes_on_the_results": {"notes": ["The plasma frequency is 6.64 eV in the ab plane and 5.21 along c, with a root mean square of 6.20. On their own k-mesh, these sums have 0.72 states per eV and atom at the Fermi level.", "The resistivity times λ is 6.68 × 10⁻¹⁶ Ω m² in the ab plane and 10.6 along c, with a harmonic mean of 7.62."]}, "run_times": {"this_property": ["r²SCAN single point with band energies (10 atoms, 288 k-points, bands at 70 k-points): 24 s on 4 vCPUs (AMD EPYC).", "r²SCAN single point with band energies, 6 runs (10 atoms, 288 k-points): from 10 s (bands at 155 k-points) to 23 s (bands at 867 k-points) on 16 vCPUs (AMD EPYC), summing to 96 s.", "BoltzTraP2, band interpolation and Boltzmann transport, 4 runs (10 atoms, 14 bands): from 12 s (155 irreducible k-points) to 17 s (867 irreducible k-points) on 4 vCPUs, summing to 58 s.", "Together these used 31 vCPU-minutes."]}}